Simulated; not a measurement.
{"fragment": "CHCN", "formula": "C2HN", "face": "RuAl(110)", "about": "Part of a network of reactions for the thermal atomic layer deposition of RuAl on itself. The slab was cut from the crystal at rev-vdW-DF2's lattice (a = 2.993 Å), and is 6.3 Å thick, with its lowest 50% of atoms held and Al and Ru outermost. In rev-vdW-DF2 its surface energy is 42% above that of the lowest face that was tried, (100), at chemical potentials midway between those of the film's equilibria with its two neighbouring solids. In rev-vdW-DF2's tests of this slab with Cl, CO and an adatom, a finer k-mesh than the energies' moved an energy of adsorption by up to 0.007 eV (0.4%), a wider cell (where the site was the same) by 0.01 eV (0.6%), and more held layers by 0.05 eV (2.7%), where the percentages are of those energies' mean size. The clean slab has no moment in rev-vdW-DF2, but r²SCAN+rVV10 has a magnetic state that is 1 meV an atom lower, which isn't used.", "method": "Plane-wave PAW DFT. rev-vdW-DF2 made the structures and vibrations, from starts that learned potentials proposed, and r²SCAN+rVV10, optB88-vdW and RPBE are single points on those structures. optB88-vdW is close kin to rev-vdW-DF2, so their agreement shows little, and RPBE has no dispersion, so it binds large fragments too weakly. A star marks what is adsorbed. Each fragment is alone in its cell on a clean face, where a film that grows is crowded and rough. Energies are electronic, with no zero-point energy unless they say so. The slab is Al32Ru32, with its lowest 32 atoms held, in a cell of 1.01 nm² by 22.5 Å, with a dipole correction. Its k-mesh is 2×2 shifted for structures and 3×3 for energies, which are extrapolated from a Gaussian smearing of 0.2 eV. Each energy had a search for lower electronic states. rev-vdW-DF2's also tested for a magnet, and the other methods have spin only where it found one. Free molecules and solids were relaxed in rev-vdW-DF2 too, in cells and meshes of their own, and each method has one cutoff for them and the slab. Atoms count as bonded within 1.22 times the sum of their covalent radii plus 0.1 Å, and hollows of different stacking aren't told apart. Wavenumbers are with the slab held still, so by the reduced mass the stretch of a bond to one of its atoms is too low, by up to about half where that atom is much the lighter.", "search": "The learned potential PET-MAD relaxed 112 starts, which were made by docking it at random sites. It then tried 64 changes to the lowest. Another learned potential relaxed 144 more starts. DFT relaxed 5 of the proposed structures.", "known_errors": ["Against 9 binding energies of H, O and small molecules on Ru, Rh and Ir, derived from measurements, the mean absolute error was 0.33 eV (29% of the mean size) in rev-vdW-DF2, 0.49 (43%) in r²SCAN+rVV10, 0.33 (29%) in optB88-vdW and 0.29 (25%) in RPBE. In rev-vdW-DF2, all of them were too strong. RPBE's error is mostly that of NH₃ and two alkanes, which it binds too weakly or not at all. In rev-vdW-DF2, 7 differences between them of over 0.2 eV (0.61 on average) were 25% off, and 100% had the right sign. So rev-vdW-DF2 missed our pass mark (0.2 eV and 25%, with differences under 50% off and 85% right in sign). Trends between faces are barely tested. No measured case had a halogen, a precursor or a large ligand, or was on Mo or a compound.", "A random 75 early fragments were searched again, about three times as hard and from another seed. In rev-vdW-DF2 that found a state over 0.1 eV lower (3% of a mean formation energy) in 6 of them, by at most 0.8 eV. The larger ones among them had had about 50 to 65 starts on PET-MAD, where later ones have 112."], "formation_energy_eV": {"reaction": "2 CH4(g) + NH3(g) → CHCN* + 5 H2(g)", "rev-vdW-DF2": 3.19, "r²SCAN+rVV10": 3.45, "optB88-vdW": 3.24, "RPBE": 4.2, "range": "1.01 eV, 29% of their mean size (0.26 eV without RPBE)", "signs": "agree"}, "in_rev-vdW-DF2": {"bonded": "C to 2 Ru; C to 1 Al and 1 Ru; N to 2 Al and 1 Ru", "bonds_to_the_slab_Å": {"C1–Ru(s)": [2.1, 2.12], "C3–Ru(s)": [2.07], "C3–Al(s)": [2.19], "N4–Ru(s)": [1.98], "N4–Al(s)": [2.13, 2.4]}, "own_bonds_Å": {"C1–H2": 1.1, "C1–C3": 1.43, "C3–N4": 1.29}, "bader_charge_e": -1.35, "bader_charges_e": {"C1": -0.32, "H2": 0.08, "C3": 0.22, "N4": -1.33}, "work_function_eV": {"clean": 4.91, "with_it": 4.82}, "d_band_centre_of_the_bonded_atoms_when_clean_eV": -0.83, "largest_move_of_a_slab_atom_Å": 0.26, "wavenumbers_cm-1": "178 264 323 345 429 458 507 653 920 957 1462 2980", "poses_and_their_eV_above_it_on_the_structures_mesh": [["C to 2 Ru; C to 1 Al and 1 Ru; N to 2 Al and 1 Ru", 0.0], ["C to 1 Al and 1 Ru; C to 1 Al and 2 Ru; N to 1 Al and 2 Ru", 0.3], ["C to 1 Al and 2 Ru (×2); N to 2 Al and 1 Ru", 0.32]], "structure_Å": "C1 0.00 0.00 1.57; H2 -0.54 0.19 2.51; C3 1.41 0.20 1.46; N4 2.55 -0.39 1.38; Ru(s) -1.13 -1.03 0.13; Ru(s) 0.48 1.44 0.09; Al(s) 1.39 -1.24 -0.18; Al(s) 3.10 1.47 -0.03; Ru(s) 3.95 -1.01 0.13"}, "run_times": ["a search for a fragment's poses with the learned potential PET-MAD (68 atoms): 274 s on 16 vCPUs (AMD EPYC).", "relaxations with a learned potential, and not DFT (68 atoms): 11 s on one shared H100.", "rev-vdW-DF2 relaxation of a slab, 6 runs (64 to 68 atoms): 22 to 100 s each on 16 vCPUs (AMD EPYC, Intel Xeon).", "rev-vdW-DF2 single point on a slab, with a search for lower electronic states, 3 runs (64 to 68 atoms): 40 to 566 s each on 16 vCPUs (Intel Xeon).", "r²SCAN+rVV10 single point on a slab, with a search for lower electronic states, 2 runs (64 to 68 atoms): 60 to 593 s each on 16 vCPUs (AMD EPYC, Intel Xeon).", "optB88-vdW single point on a slab, with a search for lower electronic states, 2 runs (64 to 68 atoms): 48 to 61 s each on 16 vCPUs (AMD EPYC, Intel Xeon).", "RPBE single point on a slab, with a search for lower electronic states, 2 runs (64 to 68 atoms): 22 to 54 s each on 16 vCPUs (Intel Xeon).", "rev-vdW-DF2 force constants of an adsorbate by finite differences in the DFT code (68 atoms): 431 s on 16 vCPUs (Intel Xeon)."]}